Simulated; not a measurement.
{"formula": "Ba3CrSb2O9", "space_group": "P-3m1", "property": "Mössbauer parameters", "of": {"nucleus": "121Sb"}, "method": {"name": "r²SCAN", "program": "dft", "known_error": "In our tests its isomer shifts missed 16 measured ones by 0.5 mm/s on average, and its quadrupole couplings missed 83 measured ones of various elements, three of them Sb's, by 10% in the median."}, "notes": ["The parameters are for atoms at rest. Velocities are for the γ ray of 37.13 keV. They are calculated without the U, on the structure and in the magnetic order that r²SCAN+U gave. The coupling is eQVzz, for the ground level's tabulated quadrupole moment Q of −543 mb (Stone, IAEA, INDC(NDS)-0833, 2021).", "The hyperfine field rests on the calculated magnetic order, leaves out its orbital and dipolar parts, and isn't given as a value. At Sb in Pd₂MnSb it was 15% too large (Phys. Rev. C 13, OSTI 7362589).", "The isomer shift is against InSb, from the density at the nucleus by a straight line that is fitted to the measured shifts of 16 sites. In our tests that line put InSb itself at +0.47 mm/s, and not at zero. How well it ranks similar crystals hasn't been tested.", "Spin–orbit coupling is left out, which can move the gradients at and beside Sb. In our tests it moved some heavy elements' by next to nothing, and Bi's in Bi₂Se₃ by over half.", "The gradients are those of the magnetic state, whose order, uneven filling of the orbitals or slight distortion can give a site a gradient or an asymmetry that the structure's symmetry forbids.", "The remaining notes are on the crystal's structure and ground state.", "r²SCAN+U can choose the wrong magnetic order, or give one to a crystal that really has none."], "caution": "The crystal's structure or ground state is in some doubt; see the notes after the results.", "values": {"sites": {"Sb": {"isomer_shift_mm_per_s": 3.56, "quadrupole_coupling_mm_per_s": 0.61, "Vzz_1e21_V_per_m2": -1.38, "asymmetry": 0, "Vzz_axis": "along c", "contact_hyperfine_field_T": null}}}, "structure": {"cell": {"a": 5.797, "c": 7.109}, "sites": [["Ba", "1a", 0, 0, 0], ["Ba", "2d", "1/3", "2/3", 0.3382], ["Cr", "1b", 0, 0, 0.5], ["Sb", "2d", "1/3", "2/3", 0.8244], ["O", "3e", 0.5, 0, 0], ["O", "6i", 0.1673, 0.8327, 0.6679]], "relaxed_in": "r²SCAN+U (U = 1 eV on Cr)", "starting_structure": "a calculated one from the Alexandria database"}, "ground_state": {"method": "r²SCAN+U", "program": "dft", "energy_above_hull_meV_per_atom": 40, "magnetic_order": "ferromagnetic"}, "notes_on_the_results": {"notes": ["At Sb the calculation gives a contact hyperfine field of +162.7 T, counted as positive along the crystal's net spin moment.", "By Löwdin's projections, Sb's valence shell holds 1.11 s and 1.77 p electrons, of which the p orbital along the axis of Vzz holds 0.60 electrons, and the two across it 0.59 each on average. These counts move charge from anions to cations, so they compare only between sites with like neighbours, and to about 0.03 electron. In our tests an imbalance of under 0.2 electron followed the gradient poorly. In a few test crystals an s electron was worth about −19 mm/s of shift, and a p electron +1.", "The remaining notes are on the crystal's structure and ground state.", "The electrons with a U may settle in several states, and this is the lowest that a search found in this cell.", "The ground state's Fermi level lies about 1.4 eV above a gap of about 0.4 eV, with 1 electron between them for every 15 atoms.", "The crystal comes out as a metal with its U, which suits insulators: a U favours moments, and an order of charges or orbitals that would open a gap can be missed."]}, "run_times": {"this_property": ["r²SCAN single point (15 atoms, 4×4×4 k-mesh, spin-polarised): 27 s on 4 vCPUs (AMD EPYC).", "r²SCAN single point, 2 runs (15 atoms, 525 k-points, spin-polarised): 23 to 27 s each on 16 vCPUs (AMD EPYC).", "r²SCAN single point with electric field gradients, 2 runs (15 atoms, spin-polarised): 23 s (525 k-points) and 35 s (972 k-points) on 16 vCPUs (AMD EPYC).", "Together these used 31 vCPU-minutes."]}}